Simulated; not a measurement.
{"formula": "Co2Fe3V(PO4)6", "space_group": "P1", "property": "effective masses", "method": {"name": "r²SCAN+U without spin–orbit coupling or phonons, as the bare bands' conductivity masses, averaged over each edge's carriers at 300 K", "program": "The DFT code and BoltzTraP2 26.3.1"}, "notes": ["A carrier's mass is the harmonic mean over directions.", "The distance to the next band is the least at one k-point, among the states within 0.1 eV of the edge.", "A density-of-states mass is that of one band with both spins which would hold as many carriers.", "The moments are held in their order, which a real crystal may have lost at 300 K. Another order, even of nearly the same energy, can halve or double a heavy mass.", "Values are capped at 50 mₑ. A heavier mass is only rough, and the interpolation's noise can make it far too light.", "These masses can depend strongly on the U, and with the same U two codes differed by a quarter in one of our tests. Real carriers in such a crystal may hop as small polarons, which are left out.", "Coordinates of k are in the reciprocal axes of the conventional cell.", "The remaining notes are on the crystal's structure and ground state.", "In our tests on oxides, the gap in r²SCAN with a U missed measured ones by 0.5 eV on average, and was about as often too wide as too narrow.", "r²SCAN+U can choose the wrong magnetic order, or give one to a crystal that really has none.", "With a U, an order of the d orbitals can distort a crystal far more than it really does."], "caution": "Some of these results are doubtful; see the notes after them.", "structure": {"cell": {"a": 8.4, "b": 8.422, "c": 8.424, "alpha": 60.92, "beta": 60.97, "gamma": 60.97}, "sites": [["Co", "1a", 0, 0, 0], ["Co", "1a", 0.4994, 0.498, 0.498], ["Fe", "1a", 0.1409, 0.1416, 0.1409], ["Fe", "1a", 0.6425, 0.6435, 0.6426], ["Fe", "1a", 0.8548, 0.854, 0.8539], ["V", "1a", 0.3534, 0.3527, 0.3513], ["P", "1a", 0.0447, 0.7446, 0.4532], ["P", "1a", 0.2453, 0.5434, 0.9519], ["P", "1a", 0.4541, 0.0453, 0.744], ["P", "1a", 0.543, 0.9525, 0.2454], ["P", "1a", 0.7447, 0.4542, 0.0442], ["P", "1a", 0.9531, 0.2451, 0.5432], ["O", "1a", 0.0013, 0.1715, 0.3899], ["O", "1a", 0.0138, 0.7998, 0.6152], ["O", "1a", 0.0576, 0.9061, 0.2575], ["O", "1a", 0.0899, 0.7393, 0.9503], ["O", "1a", 0.1227, 0.3189, 0.4837], ["O", "1a", 0.1718, 0.3902, 0.9988], ["O", "1a", 0.247, 0.5819, 0.428], ["O", "1a", 0.257, 0.0599, 0.9038], ["O", "1a", 0.3178, 0.4832, 0.1225], ["O", "1a", 0.3906, 0.0002, 0.1701], ["O", "1a", 0.4085, 0.5544, 0.7596], ["O", "1a", 0.4309, 0.2464, 0.5797], ["O", "1a", 0.4826, 0.1227, 0.3181], ["O", "1a", 0.4986, 0.8915, 0.6711], ["O", "1a", 0.5522, 0.76, 0.4087], ["O", "1a", 0.5804, 0.4286, 0.2453], ["O", "1a", 0.6153, 0.015, 0.8006], ["O", "1a", 0.6721, 0.4984, 0.8901], ["O", "1a", 0.7404, 0.9498, 0.0914], ["O", "1a", 0.7593, 0.4073, 0.5542], ["O", "1a", 0.7991, 0.6158, 0.0157], ["O", "1a", 0.8913, 0.6712, 0.4966], ["O", "1a", 0.9052, 0.2583, 0.0586], ["O", "1a", 0.9517, 0.0897, 0.7394]], "relaxed_in": "r²SCAN+U (U = 2.3 eV on Co, 2.5 eV on Fe and 1 eV on V)", "starting_structure": "a calculated one from the Materials Project"}, "values": {"electron_mass_mₑ": "over 50", "electron_masses_by_direction_mₑ": {"at 10° from the normal to the bc plane": "over 50", "at 16° from the normal to the ac plane": "over 50", "at 14° from c": "over 50"}, "electron_density_of_states_mass_mₑ": 22, "effective_density_of_conduction_states_at_300_K_per_cm3": 2.6e+21, "conduction_bottom_at": "zone-boundary point k = (0.5, 0.5, 0.5)", "distance_to_the_next_conduction_band_of_its_spin_eV": 0.13, "distance_to_the_conduction_bottom_of_the_other_spin_eV": 0.0, "hole_mass_mₑ": 10, "hole_masses_by_direction_mₑ": {"at 5° from the normal to the ac plane": 7.2, "at 5° from c": 9.6, "at 15° from the normal to the bc plane": 21}, "hole_density_of_states_mass_mₑ": 5.2, "effective_density_of_valence_states_at_300_K_per_cm3": 3e+20, "valence_top_at": "near k = (0.17, 0.5, 0.45)", "distance_to_the_next_valence_band_of_its_spin_eV": 0.08, "distance_to_the_valence_top_of_the_other_spin_eV": 0.18}, "ground_state": {"method": "r²SCAN+U", "program": "dft", "energy_above_hull_meV_per_atom": 28, "magnetic_order": "ferrimagnetic", "kind_of_order_is_decided_in_this_method": false}, "notes_on_the_results": {"notes": ["Electrons, whose edge lies at the zone-boundary point k = (0.5, 0.5, 0.5): 450 mₑ at 10° from the normal to the bc plane, 500 at 16° from the normal to the ac plane and 580 at 14° from c, with a harmonic mean of 500. Their density-of-states mass, that of one band with both spins which would hold as many carriers as all their valleys do, is 21.8 mₑ. At the edge's own wavevector, the next band of its spin lies 0.17 eV higher. Among the states within 0.1 eV of the edge, that vertical distance falls to about 0.13 eV. The other spin's edge lies at about the same level.", "HSE06 puts the conduction bottom at Γ, so the electrons' masses may differ from these.", "The remaining notes are on the crystal's structure and ground state.", "The crystal's structure is within 0.1 Å of space group R3.", "The crystal's relaxation began in space group R3 with 36 atoms in the primitive cell, and didn't keep that symmetry.", "The magnetic order is undecided, since the lowest states are too close to rank with confidence."], "on_the_method": {"known_error": "We have no test on magnets or on bands as narrow as its electrons' and holes', whose masses depend strongly on the functional and the U, and whose real carriers often hop as small polarons."}}, "run_times": {"this_property": ["r²SCAN+U single point with band energies, 5 runs (36 atoms, 144 k-points, spin-polarised): from 1.9 min (bands at 1 k-point) to 6.4 min (bands at 320 k-points) on 16 vCPUs (AMD EPYC), summing to 22 min.", "BoltzTraP2, band interpolation and Boltzmann transport (36 atoms, 18 bands, 301 irreducible k-points): 6 s on 4 vCPUs (AMD EPYC).", "Together these used 5.9 vCPU-hours."]}}